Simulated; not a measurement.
{"formula": "Mn3Ni12Si", "space_group": "P4/mmm", "property": "Bader charges", "method": {"name": "r²SCAN, with Bader's analysis of the density", "program": "our DFT code", "known_error": "In our tests on over 100 crystals, our DFT code's and VASP's mean charges of an element differed by 0.01 e in the median, and by about 0.3 e at most, in perchlorates, where our DFT code's match a calculation with all the electrons."}, "notes": ["Sites are numbered by element in the order of the structure's list, and are given only where an element's atoms differ by 0.05 e or more.", "A Bader charge is not an oxidation state: in a salt it's usually smaller, and in an alloy it also counts how the atoms share the space.", "Our own script averages the atoms' charges, and gives any maximum of the density on a bond between two like atoms of a non-metal or metalloid to those atoms.", "Electrons between the atoms, as in an electride, count as an atom's unless the density has a maximum there.", "The remaining notes are on the crystal's structure and ground state.", "r²SCAN can give a metal moments that are too large, or that the real one lacks, and can choose the wrong order."], "values": {"mean_charges_e": {"Mn": 0.68, "Ni": -0.21, "Si": 0.42}, "charges_of_unlike_sites_e": {"Ni1": -0.23, "Ni2": -0.11, "Ni3": -0.22, "Ni4": -0.23, "Ni5": -0.2}, "mean_basin_volumes_Å3": {"Mn": 10.0, "Ni": 11.2, "Si": 10.9}}, "structure": {"cell": {"a": 3.539, "c": 14.038}, "sites": [["Mn", "1a", 0, 0, 0], ["Mn", "2g", 0, 0, 0.2527], ["Ni", "1c", 0.5, 0.5, 0], ["Ni", "1d", 0.5, 0.5, 0.5], ["Ni", "2h", 0.5, 0.5, 0.2546], ["Ni", "4i", 0, 0.5, 0.1268], ["Ni", "4i", 0, 0.5, 0.3812], ["Si", "1b", 0, 0, 0.5]], "relaxed_in": "r²SCAN", "starting_structure": "a calculated one from the Alexandria database"}, "ground_state": {"method": "r²SCAN", "program": "our DFT code", "energy_above_hull_meV_per_atom": 4, "magnetic_order": "ferromagnetic"}, "run_times": {"this_property": ["Our DFT code, r²SCAN single point with Bader charges (16 atoms, 1,352 k-points, spin-polarised): 65 s on 16 vCPUs (AMD EPYC)."]}}